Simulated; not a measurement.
{"step": "C2H4* + O* → CH2CH* + OH*", "face": "Mo(110)", "about": "Part of a network of reactions for the thermal atomic layer deposition of Mo on itself. The slab was cut from the crystal at rev-vdW-DF2's lattice (a = 3.149 Å), and is 6.7 Å thick, with its lowest 50% of atoms held. In rev-vdW-DF2's tests of this slab with Cl, CO and an adatom, a finer k-mesh than the energies' moved an energy of adsorption by up to 0.03 eV (1.5%), a wider cell (where the site was the same) by 0.02 eV (0.8%), and more held layers by 0.02 eV (0.9%), where the percentages are of those energies' mean size. ", "method": "Plane-wave PAW DFT in our DFT code. rev-vdW-DF2 made the structures and vibrations, from starts that learned potentials proposed, and r²SCAN+rVV10, optB88-vdW and RPBE are single points on those structures. optB88-vdW is close kin to rev-vdW-DF2, so their agreement shows little, and RPBE has no dispersion, so it binds large fragments too weakly. A star marks what is adsorbed. Each fragment is alone in its cell on a clean face, where a film that grows is crowded and rough. Energies are electronic, with no zero-point energy unless they say so. The slab is Mo64, with its lowest 32 atoms held, in a cell of 1.12 nm² by 22.5 Å, with a dipole correction. Its k-mesh is 2×2 shifted for structures and 3×3 for energies, which are extrapolated from a Gaussian smearing of 0.2 eV. Each energy had a search for lower electronic states. rev-vdW-DF2's also tested for a magnet, and the other methods have spin only where it found one. Wavenumbers are with the slab held still, so by the reduced mass the stretch of a bond to one of its atoms is too low, by up to about half where that atom is much the lighter. Reactants and products are each at their lowest found, and apart, from runs that aren't among those timed here. Atoms count as bonded within 1.22 times the sum of their covalent radii plus 0.1 Å, and hollows of different stacking aren't told apart.", "search": "The learned potential PET-MAD began 18 scans and 40 guesses with the bonds half made, and refined the lowest, which it also tried at 24 other places. Another learned potential climbed from 32 copies of the lowest tops. DFT tried 5 of the lowest paths, and a lower one may exist. Moves between sites and conformers are taken to be faster than the step. One calculator jumped between all these structures, which is the likely cause of any warning on its trajectory's energy.", "known_errors": ["Against 15 barriers of small molecules on Ru, Rh, Ir and NiAl, derived from measurements (three are those of functionals that match molecular beams, one of them RPBE), the mean absolute error was 0.41 eV (46% of the mean size) in rev-vdW-DF2, 0.50 (55%) in r²SCAN+rVV10, 0.35 (39%) in optB88-vdW and 0.16 (18%) in RPBE. On average rev-vdW-DF2 put the 7 from the gas 0.56 eV (77%) too low, the 5 splittings on the surface 0.29 eV (31%) too low and the 3 recombinations 0.28 eV (22%) too high. In rev-vdW-DF2, 29 differences between them of over 0.2 eV (0.87 on average) were 58% off, and 86% had the right sign. So rev-vdW-DF2 missed our pass mark (0.2 eV and 25%, with differences under 50% off and 85% right in sign). RPBE met it. Trends between faces are barely tested. No measured case had a halogen, a precursor or a large ligand, or was on Mo or a silicide.", "A random 162 steps were searched again on PET-MAD alone, about three times as hard and from another seed. In rev-vdW-DF2 its top was over 0.1 eV lower (about 14% of a typical barrier) in 24, and that much higher in 11. Only 10 of the lower ones were converged saddles that lead to the products, and those were at most 0.5 eV lower.", "As a test of the program alone, VASP made r²SCAN+rVV10 single points on the same structures for 1099 steps of smaller fragments without spin. Its barriers differed from our DFT code's by a mean 0.004 eV (0.6% of their mean size), and by at most 0.03."], "outcome": "The top is a saddle that was converged on DFT's forces, with a negative curvature along its mode. DFT relaxations from its two sides gave the structures before and after it. Those could stop at 0.05 eV/Å, so either may be a shelf and no true minimum.", "top_above_the_reactants_eV": {"rev-vdW-DF2": 1.43, "r²SCAN+rVV10": 1.51, "optB88-vdW": 1.5, "RPBE": 1.49, "range": "0.08 eV, 5% of their mean size (0.08 eV without RPBE)"}, "reaction_energy_eV": {"rev-vdW-DF2": 0.64, "r²SCAN+rVV10": 0.65, "optB88-vdW": 0.67, "RPBE": 0.69, "range": "0.05 eV, 8% of their mean size (0.03 eV without RPBE)", "signs": "agree"}, "rates": {"about": "By transition-state theory, at kT/h over the highest in free energy of the top and the two sides, with no tunnelling, diffusion or count of equivalent paths. Where two fragments meet, a constant is per site, and is to be multiplied by both coverages. The adsorbate's atoms vibrate harmonically on a rigid slab, with imaginary modes and those under 50 cm⁻¹ raised to that, which understates the entropy of what is loosely bound.", "°C": [200, 300, 400], "forward": {"rev-vdW-DF2_zero_point_change_to_the_top_eV": -0.14, "rev-vdW-DF2_prefactor_over_the_top_at_300_°C_per_s": "8.1e+12", "log10_rate_constant_per_s": {"rev-vdW-DF2": [-0.9, 1.6, 3.3], "r²SCAN+rVV10": [-1.8, 0.8, 2.7], "optB88-vdW": [-1.6, 1.0, 2.8], "RPBE": [-1.5, 1.1, 2.9], "range": [0.9, 0.8, 0.6], "range_without_RPBE": [0.9, 0.8, 0.6]}}, "backward": {"rev-vdW-DF2_zero_point_change_to_the_top_eV": -0.12, "rev-vdW-DF2_prefactor_over_the_top_at_300_°C_per_s": "4.8e+12", "log10_rate_constant_per_s": {"rev-vdW-DF2": [5.5, 6.8, 7.7], "r²SCAN+rVV10": [4.7, 6.1, 7.1], "optB88-vdW": [5.1, 6.5, 7.4], "RPBE": [5.5, 6.7, 7.6], "range": [0.8, 0.7, 0.6], "range_without_RPBE": [0.8, 0.7, 0.6]}}}, "in_rev-vdW-DF2": {"apart": {"C2H4*": "C to 2 Mo; H to 1 Mo (×2); C to 3 Mo", "O*": "O to 3 Mo", "CH2CH*": "C to 3 Mo; C to 2 Mo; H to 1 Mo", "OH*": "O to 3 Mo"}, "along_the_path": {"before": {"eV_against_the_top_on_the_structures_mesh": -1.24, "parting_C4–H6_Å": 1.12, "forming_H6–O7_Å": 2.35, "bonded": "C to 2 Mo; C to 3 Mo; H to 1 Mo; O to 3 Mo"}, "top": {"eV_against_the_top_on_the_structures_mesh": 0.0, "parting_C4–H6_Å": 1.61, "forming_H6–O7_Å": 1.26, "bonded": "C to 2 Mo; H to 1 Mo (×2); C to 3 Mo; O to 3 Mo"}, "after": {"eV_against_the_top_on_the_structures_mesh": -0.75, "parting_C4–H6_Å": 3.27, "forming_H6–O7_Å": 0.97, "bonded": "C to 2 Mo; H to 1 Mo; C to 3 Mo; O to 3 Mo"}}, "at_the_top": {"bonds_to_the_slab_Å": {"C1–Mo(s)": [2.21, 2.45], "H3–Mo(s)": [2.15], "C4–Mo(s)": [2.19, 2.39, 2.44], "H6–Mo(s)": [1.95], "O7–Mo(s)": [2.07, 2.19, 2.22]}, "own_bonds_Å": {"C1–H2": 1.1, "C1–H3": 1.14, "C1–C4": 1.49, "C4–H5": 1.11}, "bader_charge_e": -1.71, "bader_charges_e": {"C1": -0.37, "H2": 0.04, "H3": -0.02, "C4": -0.67, "H5": 0.04, "H6": 0.36, "O7": -1.09}, "work_function_eV": {"clean": 4.84, "with_it": 4.56}, "d_band_centre_of_the_bonded_atoms_when_clean_eV": -0.21, "largest_move_of_a_slab_atom_Å": 0.12, "wavenumbers_cm-1": "1525i 228 233 284 320 358 422 450 467 502 652 868 920 992 1041 1101 1350 1495 2585 2866 2952", "structure_Å": "C1 0.00 0.00 1.92; H2 0.41 0.65 2.70; H3 0.39 -1.04 2.15; C4 -1.47 0.06 1.65; H5 -2.09 0.61 2.39; H6 -2.39 -1.25 1.80; O7 -3.28 -2.05 1.38; Mo(s) 1.01 -1.29 0.10; Mo(s) 0.00 1.24 0.09; Mo(s) -1.71 -1.33 -0.02; Mo(s) -2.70 1.32 0.03; Mo(s) -3.51 -3.79 0.08; Mo(s) -4.59 -1.19 0.03"}}, "run_times": ["a search for a fragment's poses with the learned potential PET-MAD (70 atoms): 62 s on 16 vCPUs (AMD EPYC).", "a search for a step's saddles with the learned potential PET-MAD (71 atoms): 992 s on 16 vCPUs (AMD EPYC).", "rev-vdW-DF2 search for a saddle and its ends in our DFT code, with the learned potential PET-MAD choosing the steps, 2 runs (71 atoms): 282 to 1,033 s each on 16 vCPUs (AMD EPYC).", "rev-vdW-DF2 relaxation of a slab in our DFT code (64 atoms): 29 s on 16 vCPUs (AMD EPYC).", "rev-vdW-DF2 single point on a slab in our DFT code, with a search for lower electronic states, 3 runs (64 to 71 atoms): 19 to 307 s each on 16 vCPUs (AMD EPYC).", "r²SCAN+rVV10 single point on a slab in our DFT code, with a search for lower electronic states, 2 runs (64 to 71 atoms): 122 to 123 s each on 16 vCPUs (AMD EPYC).", "optB88-vdW single point on a slab in our DFT code, with a search for lower electronic states, 2 runs (64 to 71 atoms): 37 to 63 s each on 16 vCPUs (AMD EPYC).", "RPBE single point on a slab in our DFT code, with a search for lower electronic states, 2 runs (64 to 71 atoms): 32 to 38 s each on 16 vCPUs (AMD EPYC).", "searches for saddles and their ends with a learned potential, and not DFT (71 atoms): 15 s on one shared H100.", "rev-vdW-DF2 force constants of an adsorbate by finite differences in our DFT code, 2 runs (71 atoms): 201 to 288 s each on 16 vCPUs (AMD EPYC)."]}